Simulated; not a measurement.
{"formula": "Pd2Al3", "space_group": "P-3m1", "property": "lattice thermal conductivity", "of": {"temperature_K": 300}, "method": {"name": "the phonons' Boltzmann equation with three-phonon, four-phonon and isotope scattering but none by electrons, and wave-like tunnelling between branches, on forces from r²SCAN", "program": "The DFT code, phono3py 4.13 and FourPhonon 1.3, with our own scripts for the force constants", "known_error": "In our test on six metals, against the lattice's part in published calculations that have the electrons' scattering, three came within 15% and three were about 2 to 4 times too high, and four carbides and nitrides that we checked for their high values were 4 to 9 times too high."}, "notes": ["The conductivity is a mean over directions, for the perfect lattice as it is at 0 K, whether or not that survives to this temperature.", "The force constants were fitted to the forces in 114 randomly displaced supercells, without the long-range forces of Born charges, which need a gap.", "In r²SCAN the crystal has no gap, or one of under 0.1 eV. Heat that electrons carry, which is most of a good metal's, is left out, and so is their scattering of phonons. In our test, InAs, InSb and black phosphorus, whose calculated gaps are under 0.1 eV, came within 13% of their measured conductivities. Cu, TiC and θ-TaN came within 15% of the lattice's part in published calculations that have that scattering, but W was 4 times as high. Al was about 2 to 3.5 times as high as published even without it.", "The strongest bonds set the cubic forces' share, which says little of a loosely held atom.", "The carriers' medians are weighted by the heat that each mode carries, and that of the free path needn't be the product of the other two. These medians follow whichever modes still carry the heat, so more scattering can raise them.", "Branches are counted from the lowest at each wavevector.", "The phonons' mesh has 2,475 wavevectors, and a listed mode's share of the heat is that of all its equivalent wavevectors together. The modes nearest Γ also stand for the longer waves that the mesh misses, so their shares, and those of the lowest frequencies, depend on the mesh.", "Tunnelling between branches is in the conductivity, and is left out of the shares of the heat and of the medians. Tunnelling isn't calculated again for any figure in grains, with one isotope or without four-phonon scattering.", "The grains' walls are taken to scatter every phonon.", "The heat capacity and the diffusivity too are the vibrations' alone.", "The supercells' electrons are smeared by 0.2 eV, which weakens any anomaly that comes from the Fermi surface.", "Wavevectors q are in the reciprocal axes of the conventional cell."], "structure": {"cell": {"a": 4.223, "c": 5.149}, "sites": [["Pd", "2d", "1/3", "2/3", 0.1568], ["Al", "1a", 0, 0, 0], ["Al", "2d", "1/3", "2/3", 0.6459]], "relaxed_in": "r²SCAN", "starting_structure": "a calculated one from the Materials Project"}, "values": {"conductivity_W_per_m_K": 9.2, "conductivity_by_axis_W_per_m_K": {"a": 9.0, "b": 9.0, "c": 9.7}, "isotopically_pure_conductivity_W_per_m_K": 9.4, "conductivity_in_100_nm_grains_W_per_m_K": 4.9, "lattice_thermal_diffusivity_mm2_per_s": 3.9, "isochoric_heat_capacity_MJ_per_m3_K": 2.37, "heat_carriers": {"median_free_path_nm": 77, "median_speed_km_per_s": 3.3, "median_lifetime_ps": 21, "percent_of_heat_capacity_that_carries_half_the_heat": 0.58}, "frequency_below_which_heat_is_carried_cm-1": {"50%": 59, "90%": 116}, "percent_of_heat_by_frequency_cm-1": {"0 to 20": 12, "20 to 40": 19, "40 to 60": 19, "60 to 80": 17, "80 to 100": 14, "100 to 120": 9, "120 to 140": 3, "140 to 160": 2, "over 160": 4}, "percent_of_heat_by_branch": {"1": 33, "2": 27, "3": 32, "4": 2, "5": 2, "6": 1, "7 to 15": 3}, "modes_that_carry_the_most_heat": [{"branch": 1, "at": "q = (1/15, 0, 0)", "equivalent_wavevectors": 6, "frequency_cm-1": 20, "speed_km_per_s": 3.3, "lifetime_ps": 250, "percent_of_heat": 6.5}, {"branch": 3, "at": "q = (1/15, 0, 0)", "equivalent_wavevectors": 6, "frequency_cm-1": 36, "speed_km_per_s": 5.9, "lifetime_ps": 62, "percent_of_heat": 5.3}, {"branch": 3, "at": "q = (1/15, 0, 1/11)", "equivalent_wavevectors": 6, "frequency_cm-1": 51, "speed_km_per_s": 5.8, "lifetime_ps": 50, "percent_of_heat": 3.7}, {"branch": 3, "at": "q = (0, 1/15, 1/11)", "equivalent_wavevectors": 6, "frequency_cm-1": 52, "speed_km_per_s": 5.9, "lifetime_ps": 47, "percent_of_heat": 3.5}, {"branch": 2, "at": "q = (0, 0, 1/11)", "equivalent_wavevectors": 2, "frequency_cm-1": 20, "speed_km_per_s": 3.3, "lifetime_ps": 300, "percent_of_heat": 2.9}, {"branch": 1, "at": "q = (0, 0, 1/11)", "equivalent_wavevectors": 2, "frequency_cm-1": 20, "speed_km_per_s": 3.3, "lifetime_ps": 300, "percent_of_heat": 2.9}, {"branch": 2, "at": "q = (1/15, 0, 0)", "equivalent_wavevectors": 6, "frequency_cm-1": 20, "speed_km_per_s": 3.3, "lifetime_ps": 100, "percent_of_heat": 2.7}, {"branch": 3, "at": "q = (1/15, 1/15, 1/11)", "equivalent_wavevectors": 12, "frequency_cm-1": 70, "speed_km_per_s": 5.3, "lifetime_ps": 25, "percent_of_heat": 2.5}], "heat_capacity_weighted_anharmonic_linewidth_percent_of_frequency": 1.3, "cubic_forces_at_classical_thermal_displacements_percent_of_harmonic": 18, "four_phonon_percent_of_heat_carrying_phonons_scattering": 4, "tunnelling_percent_of_conductivity": 1}, "ground_state": {"method": "r²SCAN", "program": "dft", "energy_above_hull_meV_per_atom": 0, "magnetic_order": "none"}, "notes_on_the_results": {"notes": ["The conductivity would be 5% higher without four-phonon scattering, and 1% lower in the relaxation-time approximation.", "Our own correction for the longest sound waves, which phono3py's mesh samples poorly, gives 14% of the conductivity.", "A separate calculation of its harmonic spectrum, by frozen waves, found no imaginary mode at its own wavevectors."]}, "run_times": {"this_property": ["Drawing of randomly displaced supercells: 1 s on 4 vCPUs (Intel Xeon).", "r²SCAN single point, 116 runs: from 5 s (20 atoms, 48 k-points) to 60 s (30 atoms, 96 k-points) on 16 vCPUs, summing to 26 min.", "r²SCAN single point, 2 runs (20 atoms, 45 k-points): 13 to 32 s each on 4 vCPUs.", "phono3py and FourPhonon, phonon Boltzmann transport with three-phonon scattering and randomly sampled four-phonon processes, after a fit of force constants to given forces (5 atoms, 2,475 three-phonon q-points): 3.0 min on 16 vCPUs (AMD EPYC).", "Together these used 7.8 vCPU-hours."]}}